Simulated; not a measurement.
{"formula": "TiTaAl6", "space_group": "P4/mmm", "property": "optical response and colour of a metal", "method": {"name": "r²SCAN", "program": "dft", "known_error": "In our tests on 21 metals, its reflectance near 633 nm missed the measured one by 4 percentage points in the median, but by 19 to 28 in copper, TiN and AuAl₂, and in an earlier test by 38 in VN."}, "notes": ["The spectrum is that of independent particles, without local fields or spin–orbit coupling. The free electrons' damping isn't calculated, but taken as 0.1 eV. The transitions between bands are smeared by 0.1 eV, and their lifetimes, which would smooth peaks and dips, are left out.", "A reflectance is a flat surface's at normal incidence, and the colour is that of its mirror reflection in daylight. They and ε are means over polarisations. The film is free-standing and has that mean ε, and the sunlight is AM1.5G. The sphere is far smaller than the wavelength, and a value for a range is a mean over photon energy.", "The lowest plasmon is taken as the first energy at which ε₁ rises through zero with an ε₂ under 2, or under 5 if that zero is sharp. The strongest peak of energy loss can lie far higher. Over 8 eV ε₁ often grazes zero, so the plasmon can be many eV wide, and another zero could have counted. Its energy hasn't been tested against measurement."], "structure": {"cell": {"a": 3.825, "c": 8.557}, "sites": [["Ti", "1a", 0, 0, 0], ["Ta", "1d", 0.5, 0.5, 0.5], ["Al", "1b", 0, 0, 0.5], ["Al", "1c", 0.5, 0.5, 0], ["Al", "4i", 0, 0.5, 0.2491]], "relaxed_in": "r²SCAN", "starting_structure": "a calculated one from the Materials Project"}, "values": {"unscreened_plasma_energy_of_free_electrons_eV": 2.93, "least_unscreened_plasma_energy_over_polarisations_eV": 2.62, "polarisation_of_plasmon_and_onset": "across c", "lowest_plasmon_eV": 17.26, "interband_onset_eV": null, "reflectance_percent": {"450 nm": 58, "550 nm": 54, "633 nm": 51, "650 nm": 51}, "permittivity_at_633_nm": {"ε1": 16, "ε2": 24}, "interband_ε2": {"0.5 eV": 35, "0.75 eV": 21, "1 eV": 17, "1.25 eV": 15, "1.5 eV": 21, "2 eV": 24, "3 eV": 27, "5 eV": 16}, "colour_CIELAB": {"L*": 78, "a*": -1, "b*": -4, "C*": 4}, "sunlight_absorbed_by_an_opaque_piece_percent": 48, "daylight_through_a_10_nm_film_percent": 16, "width_of_hyperbolic_range_eV": 0.0, "absorption_of_a_small_sphere_in_water_um2_per_um3": {"400 to 700 nm": 7.2, "700 to 1350 nm": 3.4}, "mean_interband_ε2_from_800_to_2500_nm": 20}, "ground_state": {"method": "r²SCAN", "program": "dft", "energy_above_hull_meV_per_atom": 2, "magnetic_order": "none"}, "notes_on_the_results": {"notes": ["The free electrons' plasma energy is 2.93 eV (3.1 across c and 2.6 along c). The plasmon is given for light polarised across c, where the crystal conducts best. That polarisation's ε₁ first rises through zero at 0.63 eV, but with an ε₂ of 31 that is too damped to count as a plasmon. The lowest zero that is sharp, or has little loss, is the plasmon at 17.26 eV.", "Up to 8 eV, the mean ε₂ of the transitions between bands has a local peak of 30 at 2.6 eV. For light polarised across c, the ε₂ of the transitions between bands is already over 1 at 0.3 eV, the lowest energy that is looked at, so no onset is given. A clear window, in which it stays under 1 just above the plasmon, is looked for only where the plasmon lies under 5 eV.", "At 633 nm, by axis, ε is 16 + 16i across c and 15 + 40i along c. Depending on the polarisation, it reflects 46% across c and 60% along c, a contrast of 15 points by the unrounded values.", "The absorption of a small sphere of it in water has no strong, clear peak between 0.5 and 5 eV, but rises to 33 μm² per μm³ by 5 eV. The sphere's plasmon needs ε₁ near −3.5 and a small ε₂.", "From 4.02 eV to 5.08 eV, ε₁ is negative for one polarisation and positive for another, and that is the widest of several such stretches. But to count as hyperbolic it has to be larger in size than ε₂ in both, and no such range is 0.05 eV wide. Within that stretch it comes nearest at 4.37 eV, where ε is −3.2 + 16i across c and 2.4 + 12i along c."]}, "run_times": {"this_property": ["r²SCAN single point with independent-particle optics (8 atoms, 486 k-points, 71 bands, k·p interpolation between the k-points): 42 s on 4 vCPUs (AMD EPYC)."]}}